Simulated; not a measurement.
{"formula": "MoCr", "space_group": "Pm-3m", "property": "magnetic ordering temperature, exchange couplings and magnons", "method": {"name": "r²SCAN linear response, with a classical Monte Carlo", "program": "The DFT code and UppASD 6.0.2"}, "notes": ["The spins are turned slightly, with all the electrons free to relax, and the energy is mapped on E = −Σ J e·e over pairs of unit vectors, so a positive J favours parallel spins.", "The Curie–Weiss temperature is much rougher than an ordering temperature, and can have the wrong sign where couplings compete.", "A coupling's neighbours are the number of such pairs that an atom of its first site has, on average.", "The remaining notes are on the crystal's structure and ground state.", "r²SCAN puts the magnetic metals Cr, Fe and Co too low in energy beside many of their compounds, so one that has been made can seem unstable, most of all where that element is among its competing phases."], "caution": "Some of these results are doubtful; see the notes after them.", "structure": {"cell": {"a": 3.012}, "sites": [["Mo", "1a", 0, 0, 0], ["Cr", "1b", 0.5, 0.5, 0.5]], "relaxed_in": "r²SCAN", "starting_structure": "a calculated one from the Alexandria database"}, "values": {"curie_temperature_K": 502, "mean_field_temperature_K": 539, "curie_weiss_temperature_K": 539, "model_keeps_the_order": true, "magnon_bandwidth_meV": 475, "mean_spins_by_hirshfeld_partitioning_μB": {"Cr": 0.78}, "chief_couplings": [{"pair": "Cr–Cr", "distance_Å": 3.01, "neighbours": 6, "J_meV": 9.4}, {"pair": "Cr–Cr", "distance_Å": 4.26, "neighbours": 12, "J_meV": 1.1}, {"pair": "Cr–Cr", "distance_Å": 5.22, "neighbours": 8, "J_meV": 3.9}, {"pair": "Cr–Cr", "distance_Å": 6.02, "neighbours": 6, "J_meV": 1.3}, {"pair": "Cr–Cr", "distance_Å": 6.74, "neighbours": 24, "J_meV": -0.16}, {"pair": "Cr–Cr", "distance_Å": 7.38, "neighbours": 24, "J_meV": 0.9}, {"pair": "Cr–Cr", "distance_Å": 10.44, "neighbours": 8, "J_meV": 0.5}]}, "ground_state": {"method": "r²SCAN", "program": "dft", "energy_above_hull_meV_per_atom": 177, "magnetic_order": "ferrimagnetic"}, "notes_on_the_results": {"notes": ["In this calculation it is a metal. The moment on Mo (0.57 μB) counts as induced, and not as a spin. Induced moments are by Hirshfeld's partitioning. The spins of Cr are given the atoms' own moments, by Hirshfeld's partitioning, since the DFT code's figure for the moment that turns with each is much smaller, or of the other sign. The magnons depend on that choice, and are rough.", "All of one atom's couplings add up to: Cr +139 meV. The model fades them out between 12 and 24 Å, and each sum is of the faded ones, though the chief couplings are given whole.", "In the model this order is stable against every small turn, so no spiral, canting or other order lies lower.", "Moments this small change their size as they turn, which the model leaves out, so the temperatures may be wrong by a factor of two or more.", "The magnons are from linear spin-wave theory without anisotropy, and the stiffness D of ħω = Dq² is 8100 meV Å². That is an exchange stiffness A of 26 pJ/m. The stiffness is for the crystal's own net moment, which is 0.28 times the sum of the model's spins. With the two so far apart, neither stiffness is given as a value. The higher magnons would be broadened by the electrons' spin flips. The model holds these small moments at a fixed size, so its magnons may be far off.", "The response is on a k-mesh of 8,788 points, with a smearing of 0.1 eV.", "A metal's distant couplings converge slowly. In our test on 142 metals of up to 16 atoms, by the force theorem, a k-mesh 1.5 times as fine, with the couplings faded out by 36 Å, changed the mean-field temperature by a median 1%. It changed those stiffnesses and magnon speeds that we would give as values by a median 3%, and one in ten by over 14%, and it reversed the order's stability against small turns in 9 of the metals.", "The remaining notes are on the crystal's structure and ground state.", "Another structure of this formula, one from the Materials Project in space group Cmmm, lies 50 meV per atom below the crystal.", "DFT often gives a metal weak moments that the real one lacks, so this one's may not be real."]}, "run_times": {"this_property": ["r²SCAN single point (2 atoms, 500 k-points, spin-polarised, light settings): 5 s on 4 vCPUs (AMD EPYC).", "r²SCAN single point with exchange couplings (2 atoms, 8,788 k-points, spin-polarised): 6.7 min on 4 vCPUs (Intel Xeon).", "UppASD, classical Heisenberg Monte Carlo temperature scan with the model's ground state and spin waves (1 spin and 1,051 couplings per cell, supercells of some thousands of spins): 7.1 min on 4 vCPUs (AMD EPYC).", "Together these used 55 vCPU-minutes."]}}